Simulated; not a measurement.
{"series": "Al(CH3)3Br* → Al(CH3)3* + Br*, on the clean faces of conductors", "what_changes": "the face", "about": "These values are gathered from the members' own records, and the series may have further members that aren't given here. A pair of members is compared in the methods that have both. The methods disagree on it if two put it in opposite orders, each by more than any stated margin, and it's otherwise too close to tell if one is within that margin. Signs are counted likewise. A percentage is null where the mean size is within the margin. Agreement between methods doesn't show that they're right.", "quantities": [{"quantity": "the reaction's energy, in eV", "methods_and_checks": ["Plane-wave PAW DFT. rev-vdW-DF2 made the structures and vibrations, from starts that learned potentials proposed, and r²SCAN+rVV10, optB88-vdW and RPBE are single points on those structures. optB88-vdW is close kin to rev-vdW-DF2, so their agreement shows little, and RPBE has no dispersion, so it binds large fragments too weakly. A star marks what is adsorbed. Each fragment is alone in its cell on a clean face, where a film that grows is crowded and rough. Energies are electronic, with no zero-point energy unless they say so. Against 9 binding energies of H, O and small molecules on Ru, Rh and Ir, derived from measurements, the mean absolute error was 0.33 eV (29% of the mean size) in rev-vdW-DF2, 0.49 (43%) in r²SCAN+rVV10, 0.33 (29%) in optB88-vdW and 0.29 (25%) in RPBE. In rev-vdW-DF2, all of them were too strong. RPBE's error is mostly that of NH₃ and two alkanes, which it binds too weakly or not at all. In rev-vdW-DF2, 7 differences between them of over 0.2 eV (0.61 on average) were 25% off, and 100% had the right sign. So rev-vdW-DF2 missed our pass mark (0.2 eV and 25%, with differences under 50% off and 85% right in sign). Trends between faces are barely tested. No measured case had a halogen, a precursor or a large ligand, or was on Mo or a compound. In all 26 whole reactions that were checked against tabulated enthalpies (of metal halides, carbonyls and RuO₄), all four methods put the way from the gaseous precursor to the film too far uphill, by a mean 1.6 to 1.9 eV a molecule (47% to 57% of the mean size). Their spread doesn't show this error, and how it's shared among the steps is unknown."], "members": [{"member": "Al₃Sc(111)", "rev-vdW-DF2": -0.41, "r²SCAN+rVV10": -0.45, "optB88-vdW": -0.35, "RPBE": -0.25}, {"member": "Al₃Ta(110)", "rev-vdW-DF2": -0.45, "r²SCAN+rVV10": -0.61, "optB88-vdW": -0.3, "RPBE": -0.21}, {"member": "Al₃Ti(110)", "rev-vdW-DF2": -0.31, "r²SCAN+rVV10": -0.47, "optB88-vdW": -0.16, "RPBE": -0.08}, {"member": "D0₂₃-ZrAl₃(110)", "rev-vdW-DF2": -0.73, "r²SCAN+rVV10": -0.92, "optB88-vdW": -0.58, "RPBE": -0.43}, {"member": "Mo(110)", "note": "Al(CH3)3Br* has a pose 1.26 eV lower in rev-vdW-DF2 that counts as broken, though its Al–C distance is only 2.76 Å, so its energy depends on where a bond is taken to end.", "rev-vdW-DF2": -1.24, "r²SCAN+rVV10": -1.4, "optB88-vdW": -1.08, "RPBE": -0.75}, {"member": "Mo(111)", "rev-vdW-DF2": -2.06, "r²SCAN+rVV10": -2.33, "optB88-vdW": -1.83, "RPBE": -1.72}, {"member": "Mo(321)", "rev-vdW-DF2": -1.48, "r²SCAN+rVV10": -1.62, "optB88-vdW": -1.34, "RPBE": -1.37}, {"member": "W(110)", "note": "Al(CH3)3Br* is 1.38 eV higher in rev-vdW-DF2 in the lowest pose found with no bond past the usual limit.", "rev-vdW-DF2": 0.06, "r²SCAN+rVV10": -0.01, "optB88-vdW": 0.05, "RPBE": 0.07}, {"member": "γ-TiAl(110)", "rev-vdW-DF2": -0.28, "r²SCAN+rVV10": -0.41, "optB88-vdW": -0.15, "RPBE": -0.02}], "agreement": {"margin": 0.05, "all methods but RPBE": {"on_each_member's_sign": {"agree": 8, "disagree": 0, "too_close_to_tell": 1}, "on_each_pair's_order": {"agree": 32, "disagree": 0, "too_close_to_tell": 4}}, "all methods": {"on_each_member's_sign": {"agree": 7, "disagree": 0, "too_close_to_tell": 2}, "on_each_pair's_order": {"agree": 32, "disagree": 0, "too_close_to_tell": 4}}, "r²SCAN+rVV10 against rev-vdW-DF2": {"on_each_member's_sign": {"agree": 8, "disagree": 0, "too_close_to_tell": 1}, "on_each_pair's_order": {"agree": 32, "disagree": 0, "too_close_to_tell": 4}, "mean_difference": -0.147, "mean_absolute_difference_as_percent_of_the_mean_size": 18.8, "mean_absolute_difference_in_changes_between_members_as_percent_of_their_mean_size": 9.5}, "optB88-vdW against rev-vdW-DF2": {"on_each_member's_sign": {"agree": 8, "disagree": 0, "too_close_to_tell": 1}, "on_each_pair's_order": {"agree": 34, "disagree": 0, "too_close_to_tell": 2}, "mean_difference": 0.129, "mean_absolute_difference_as_percent_of_the_mean_size": 16.8, "mean_absolute_difference_in_changes_between_members_as_percent_of_their_mean_size": 9.2}, "RPBE against rev-vdW-DF2": {"on_each_member's_sign": {"agree": 8, "disagree": 0, "too_close_to_tell": 1}, "on_each_pair's_order": {"agree": 34, "disagree": 0, "too_close_to_tell": 2}, "mean_difference": 0.238, "mean_absolute_difference_as_percent_of_the_mean_size": 30.5, "mean_absolute_difference_in_changes_between_members_as_percent_of_their_mean_size": 20.5}}}, {"quantity": "the barrier, as the rise from the reactants to the highest of them, the top and the products, in eV", "methods_and_checks": ["Plane-wave PAW DFT. rev-vdW-DF2 made the structures and vibrations, from starts that learned potentials proposed, and r²SCAN+rVV10, optB88-vdW and RPBE are single points on those structures. optB88-vdW is close kin to rev-vdW-DF2, so their agreement shows little, and RPBE has no dispersion, so it binds large fragments too weakly. A star marks what is adsorbed. Each fragment is alone in its cell on a clean face, where a film that grows is crowded and rough. Energies are electronic, with no zero-point energy unless they say so. Against 15 barriers of small molecules on Ru, Rh, Ir and NiAl, derived from measurements (three are those of functionals that match molecular beams, one of them RPBE), the mean absolute error was 0.41 eV (46% of the mean size) in rev-vdW-DF2, 0.50 (55%) in r²SCAN+rVV10, 0.35 (39%) in optB88-vdW and 0.16 (18%) in RPBE. On average rev-vdW-DF2 put the 7 from the gas 0.56 eV (77%) too low, the 5 splittings on the surface 0.29 eV (31%) too low and the 3 recombinations 0.28 eV (22%) too high. In rev-vdW-DF2, 29 differences between them of over 0.2 eV (0.87 on average) were 58% off, and 86% had the right sign. So rev-vdW-DF2 missed our pass mark (0.2 eV and 25%, with differences under 50% off and 85% right in sign). RPBE met it. Trends between faces are barely tested. No measured case had a halogen, a precursor or a large ligand, or was on Mo or a silicide. In all 26 whole reactions that were checked against tabulated enthalpies (of metal halides, carbonyls and RuO₄), all four methods put the way from the gaseous precursor to the film too far uphill, by a mean 1.6 to 1.9 eV a molecule (47% to 57% of the mean size). Their spread doesn't show this error, and how it's shared among the steps is unknown."]}]}